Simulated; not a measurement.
{"formula": "Y2GeO4(CO3)", "space_group": "P-1", "property": "refractive index and optical absorption", "method": {"name": "r²SCAN by independent particles, moved to HSE06's gap, without excitons, local fields, phonons or spin–orbit coupling", "program": "dft", "known_error": "In our tests on 54 crystals with direct gaps over 1.2 eV, it missed the refractive index measured below the gap by 3% on average, while Abbe numbers were about a quarter too high, and absorption near the edge was often only half the measured."}, "notes": ["The onsets share the error of HSE06's gap. In our tests on 19 crystals other than halides to which it gave over 6 eV, HSE06 missed the measured gap, mostly an edge of absorption, by 0.65 eV on average, and was usually too narrow.", "The remaining notes are on the crystal's structure and ground state.", "The gap in r²SCAN is typically 20 to 30% too narrow, by our tests."], "values": {"refractive_index_at_long_wavelengths": 1.8, "electronic_permittivity": 3.25, "refractive_index_at_589_nm": 1.82, "refractive_index_at_589_nm_by_polarisation": {"at 10° from c": 1.77, "at 19° from b": 1.84, "nearly perpendicular to the bc plane": 1.86}, "birefringence_at_long_wavelengths": 0.079, "birefringence_at_589_nm": 0.083, "abbe_number": 57, "onset_of_direct_absorption_at_1_per_μm_eV": 6.6, "onset_above_band_gap_eV": 0.36, "onset_of_direct_absorption_at_10_per_μm_eV": 7.4, "direct_absorption_at_589_nm_per_μm": 0, "efficiency_of_an_ideal_solar_cell_0.5_μm_thick_by_direct_absorption_percent": 0.0}, "structure": {"cell": {"a": 6.566, "b": 6.703, "c": 6.729, "alpha": 96.78, "beta": 116, "gamma": 92.9}, "sites": [["Y", "2i", 0.2474, 0.3273, 0.3186], ["Y", "2i", 0.2508, 0.0862, 0.8001], ["Ge", "2i", 0.2368, 0.8376, 0.2547], ["C", "2i", 0.3041, 0.5878, 0.7693], ["O", "2i", 0.039, 0.2477, 0.9514], ["O", "2i", 0.1578, 0.712, 0.7543], ["O", "2i", 0.163, 0.0242, 0.4166], ["O", "2i", 0.234, 0.402, 0.669], ["O", "2i", 0.3744, 0.6569, 0.4118], ["O", "2i", 0.3974, 0.9769, 0.1586], ["O", "2i", 0.4821, 0.354, 0.1228]], "relaxed_in": "r²SCAN", "starting_structure": "a guess, made by putting other elements into another crystal's structure, and relaxing or resizing it with learned potentials"}, "ground_state": {"method": "r²SCAN", "program": "dft", "energy_above_hull_meV_per_atom": 0, "magnetic_order": "none"}, "notes_on_the_results": {"notes": ["Every transition is moved up by 1.22 eV, which makes the least direct gap 6.24 eV, as in HSE06. That is also its band gap.", "The transition across r²SCAN's least direct gap, at Γ, is forbidden or nearly so: its Kane energy 2|p|²/m is under 0.01 eV. The first transition at that point whose mean Kane energy is 1 eV or more lies 0.71 eV higher.", "Direct absorption that is under 1 per μm, but can still matter in a thick piece, begins at the least direct gap of 6.24 eV.", "Some polarisation reaches 1 per μm at 6.55 eV, and at 6.98 eV all of them do, a spread of 0.43 eV. The first polarisation lies at 17° from b and the last at 28° from a, 86° apart.", "Up to 13 eV, the mean ε₂, smoothed, has peaks of 4.8 at 9.0 eV and 4.0 at 11.3 eV."]}, "run_times": {"this_property": ["HSE06 single point with band energies (22 atoms, 3×3×3 k-mesh, bands at 8 k-points): 32 s on 16 vCPUs (AMD EPYC).", "r²SCAN single point with independent-particle optics, 2 runs (22 atoms, 72 k-points): 15 s (1 k-point for the optics, 59 empty bands) and 3.7 min (80 empty bands) on 16 vCPUs (AMD EPYC).", "Together these used 72 vCPU-minutes."]}}